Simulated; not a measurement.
{"formula": "Zr3Ag", "space_group": "Imm2", "property": "orbital make-up of the electronic states", "method": {"name": "r²SCAN, with Löwdin's projections of the states", "program": "our DFT code", "known_error": "In our tests on 61 crystals, our DFT code and VASP agreed within 0.05 eV on a centre and 1 point on a share nine times in ten, but another choice of orbitals often changes a share by 10 to 60% of itself, and typically moves a centre by 0.1 eV, or by 0.3 for an early metal's d and 0.7 for a metal's p."}, "notes": ["Our DFT code projects the states on free atoms' orbitals, made orthogonal by Löwdin's method, and our own script averages over energy, so counts and shares are approximate.", "A shell's centre is the mean energy of the middle 80% of its filled states, over all its element's atoms, and its marks are the means around their 10% and 90% points. Its count includes its share of the bonds, so a formally empty shell has one too.", "Energies are from the Fermi level, and states are counted down to −12 eV, or −17 for Zr 4d. A shell may have gaps between its marks, so its centre is a mean and needn't be a level. Weight in a distant band can pull a mark far out, and the centre too.", "Densities of states are of both spins, and are converged to about 5%, except beside narrow peaks and in dips. Those at the Fermi level are averaged over about 0.1 eV, so beside a steep edge they take in its tail.", "The rest of the states lies in shells that aren't named, such as most elements' outer s, or in no orbital, as between the atoms. Most metals' empty p shells aren't projected on, so their neighbours' counts and shares take in part of that weight."], "structure": {"cell": {"a": 3.205, "b": 9.969, "c": 5.422}, "sites": [["Zr", "2a", 0, 0, 0], ["Zr", "4d", 0, 0.2281, 0.3937], ["Ag", "2b", 0, 0.5, 0.0484]], "relaxed_in": "r²SCAN", "starting_structure": "a calculated one from the Alexandria database"}, "values": {"filled_shells": {"Zr 4d": {"electrons_per_atom": 3.1, "centre_eV": -1.36, "lower_mark_eV": -3.6, "upper_mark_eV": -0.3}, "Ag 4d": {"electrons_per_atom": 9.7, "centre_eV": -5.36, "lower_mark_eV": -5.7, "upper_mark_eV": -4.7}}, "states_at_the_fermi_level_per_eV_per_atom": 1.04, "mean_states_per_eV_per_atom_in_ranges_from_the_fermi_level": {"−1.5 to 0 eV": 1.12, "−0.3 to 0 eV": 1.04, "0 to 0.3 eV": 0.8, "0 to 1.5 eV": 1.05}, "shares_at_the_fermi_level_percent": {"Zr 4d": 85, "Ag 4d": 2, "the rest": 13}, "states_at_the_fermi_level_per_eV_per_atom_of_its_element": {"Zr 4d": 1.18, "Ag 4d": 0.092}}, "ground_state": {"method": "r²SCAN", "program": "our DFT code", "energy_above_hull_meV_per_atom": 89, "magnetic_order": "none"}, "notes_on_the_results": {"notes": ["Within 1.5 eV of the Fermi level the density of states, per eV and atom and averaged over about 0.1 eV, is highest (1.34) at +0.95 eV. Within 1.5 eV of the Fermi level it is lowest (0.72) at +0.20 eV.", "The remaining notes are on the crystal's structure and ground state.", "Another structure of this formula, one built by analogy with a form of Zr₃Au, in space group Pm-3n, lies 24 meV per atom below the crystal."]}, "run_times": {"this_property": ["Our DFT code, r²SCAN single point with density of states (4 atoms, 12×12×12 k-mesh, 21×21×21 k-mesh for the density of states): 36 s on 16 vCPUs (AMD EPYC)."]}}